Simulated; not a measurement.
{"formula": "Hf2Ru5B2As", "space_group": "P4/mbm", "property": "optical response and colour of a metal", "method": {"name": "r²SCAN", "program": "dft", "known_error": "In our tests on 21 metals, its reflectance near 633 nm missed the measured one by 4 percentage points in the median, but by 19 to 28 in copper, TiN and AuAl₂, and in an earlier test by 38 in VN."}, "notes": ["The spectrum is that of independent particles, without local fields or spin–orbit coupling. The free electrons' damping isn't calculated, but taken as 0.1 eV. The transitions between bands are smeared by 0.1 eV, and their lifetimes, which would smooth peaks and dips, are left out.", "A reflectance is a flat surface's at normal incidence, and the colour is that of its mirror reflection in daylight. They and ε are means over polarisations. The film is free-standing and has that mean ε, and the sunlight is AM1.5G. The sphere is far smaller than the wavelength, and a value for a range is a mean over photon energy.", "The lowest plasmon is taken as the first energy at which ε₁ rises through zero with an ε₂ under 2, or under 5 if that zero is sharp. The strongest peak of energy loss can lie far higher. Over 8 eV ε₁ often grazes zero, so the plasmon can be many eV wide, and another zero could have counted. Its energy hasn't been tested against measurement."], "values": {"unscreened_plasma_energy_of_free_electrons_eV": 2.92, "least_unscreened_plasma_energy_over_polarisations_eV": 1.7, "polarisation_of_plasmon_and_onset": "along c", "lowest_plasmon_eV": 23.57, "interband_onset_eV": null, "reflectance_percent": {"450 nm": 50, "550 nm": 50, "633 nm": 51, "650 nm": 51}, "permittivity_at_633_nm": {"ε1": 17, "ε2": 22}, "interband_ε2": {"0.5 eV": 23, "0.75 eV": 15, "1 eV": 13, "1.25 eV": 11, "1.5 eV": 14, "2 eV": 22, "3 eV": 22, "5 eV": 13}, "colour_CIELAB": {"L*": 76, "a*": 0, "b*": 0, "C*": 0}, "sunlight_absorbed_by_an_opaque_piece_percent": 51, "daylight_through_a_10_nm_film_percent": 19, "width_of_hyperbolic_range_eV": 0.0, "absorption_of_a_small_sphere_in_water_um2_per_um3": {"400 to 700 nm": 7.6, "700 to 1350 nm": 3.4}, "mean_interband_ε2_from_800_to_2500_nm": 14}, "structure": {"cell": {"a": 9.296, "c": 3.046}, "sites": [["Hf", "4g", 0.1751, 0.6751, 0], ["Ru", "2c", 0, 0.5, 0.5], ["Ru", "8j", 0.0695, 0.2132, 0.5], ["B", "4g", 0.3769, 0.8769, 0], ["As", "2a", 0, 0, 0]], "relaxed_in": "r²SCAN", "starting_structure": "a calculated one from the Alexandria database"}, "ground_state": {"method": "r²SCAN", "program": "dft", "energy_above_hull_meV_per_atom": 0, "magnetic_order": "none"}, "notes_on_the_results": {"notes": ["The free electrons' plasma energy is 2.92 eV (1.7 across c and 4.5 along c). The plasmon is given for light polarised along c, where the crystal conducts best. That polarisation's ε₁ first rises through zero at 0.95 eV, but with an ε₂ of 7.0 that is too damped to count as a plasmon. The lowest zero that is sharp, or has little loss, is the plasmon at 23.57 eV.", "Up to 8 eV, the mean ε₂ of the transitions between bands has a local peak of 23 at 1.9 eV. For light polarised along c, the ε₂ of the transitions between bands is already over 1 at 0.3 eV, the lowest energy that is looked at, so no onset is given. A clear window, in which it stays under 1 just above the plasmon, is looked for only where the plasmon lies under 5 eV.", "At 633 nm, depending on the polarisation, it reflects 52% across c and 47% along c, a contrast of 5 points.", "Between 0.5 and 5 eV, a small sphere of it in water absorbs with its most prominent peak at 0.91 eV, where its cross-section for each volume is 6.1 μm² per μm³ and ε is −2.7 + 7.2i for the polarisation that absorbs most. By 5 eV that cross-section has risen further, to 37. The sphere's plasmon needs ε₁ near −3.5 and a small ε₂.", "From 0.46 eV to 0.95 eV, ε₁ is negative for one polarisation and positive for another, and that is the widest of several such stretches. But to count as hyperbolic it has to be larger in size than ε₂ in both, and no such range is 0.05 eV wide. Within that stretch it comes nearest at 0.85 eV, where ε is 15 + 18i across c and −7.0 + 7.7i along c."]}, "run_times": {"this_property": ["r²SCAN single point with independent-particle optics (20 atoms, 224 k-points, 112-point k-mesh for the optics, 307 bands, k·p interpolation between the k-points): 4.8 min on 4 vCPUs (Intel Xeon)."]}}